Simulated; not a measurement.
{"step": "Rh(EtCp)(chd)* + O* → Rh(cyclo[C(CHCH3)CHCHCHCH])(chd)* + OH*", "covered_by": "O*, 14 in the cell, or 7.9 a nm²", "abbreviations": {"EtCp": "ethylcyclopentadienyl, C7H9", "chd": "1,3-cyclohexadiene, C6H8"}, "face": "Rh(211)", "about": "Part of a network of reactions for the thermal atomic layer deposition of Rh on itself. The slab was cut from the crystal at rev-vdW-DF2's lattice (a = 3.811 Å), and is 8.4 Å thick, with its lowest 50% of atoms held. It has (111) terraces three atoms wide, between (100) steps. In rev-vdW-DF2's tests of this slab with Cl, CO and an adatom, a finer k-mesh than the energies' moved an energy of adsorption by up to 0.02 eV (1.3%), a wider cell (where the site was the same) by 0.006 eV (0.4%), and more held layers by 0.03 eV (1.7%), where the percentages are of those energies' mean size. The clean slab has no moment in rev-vdW-DF2, but r²SCAN+rVV10 has a magnetic state that is 2 meV an atom lower, which isn't used.", "method": "Plane-wave PAW DFT in our DFT code. rev-vdW-DF2 made the structures and vibrations, from starts that learned potentials proposed, and r²SCAN+rVV10, optB88-vdW and RPBE are single points on those structures. optB88-vdW is close kin to rev-vdW-DF2, so their agreement shows little. RPBE has no dispersion, so it binds large fragments too weakly, to the slab and to each other. A star marks what is adsorbed. Energies are electronic, with no zero-point energy unless they say so. PET-MAD ran with D3 dispersion. The slab is Rh120, with its lowest 60 atoms held, in a cell of 1.78 nm² by 27.5 Å, with a dipole correction. Its k-mesh is 2×2 shifted for structures and 2×2 shifted for energies, which are extrapolated from a Gaussian smearing of 0.2 eV. Each energy had a search for lower electronic states. rev-vdW-DF2's also tested for a magnet, and the other methods have spin only where it found one. In a bond or a structure the slab's atoms are marked (s) and the layer's (l), and z is from the slab's highest atom under the layer alone. Atoms count as bonded within 1.22 times the sum of their covalent radii plus 0.1 Å, and hollows of different stacking aren't told apart. Wavenumbers are with the slab held still, so by the reduced mass the stretch of a bond to one of its atoms is too low, by up to about half where that atom is much the lighter. The layer is held still too, so the stretch of a heavy atom's bond to one of its light atoms can be several times too low. The layer's copies are spectators, and whatever the equation names is added to them. Every structure has that same count, which stay whole on the slab but are arranged anew, and its energy is taken against the layer alone, as its own search arranged it, which needn't be the lowest way. What is added can squeeze the spectators into the rest of a small cell, which can cost more than on a wide face at this coverage. Only a metal atom that is added, bare or in a complex, may bond to spectators, and not if one of its ligands is their like. Any other bond to one counts as another species, and so as another step. Whether such a layer would form, or last at a process's temperature, isn't tested here. Each reactant and product is at its lowest found, in a cell of its own with the whole layer. But Rh(EtCp)(chd)* was sought by landing the free molecule, so a lower form may lie behind a barrier. A path may pass through such a form, and the values still count from the given one.", "the_layer_alone_in_rev-vdW-DF2": {"copies_by_their_bonds": {"O to 3 Rh": 13, "O to 2 Rh": 1}}, "search": "The learned potential PET-MAD began 18 scans and 40 guesses with the bonds half made, tried tops in 160 further arrangements of the spectators, and refined the lowest. A further search put DFT's top on the clean face among the spectators. DFT tried only the lowest few paths, and a lower one may exist. Moves between sites, of the spectators too, are taken to be faster than the step.", "known_errors": ["Against 15 barriers of small molecules on Ru, Rh, Ir and NiAl, derived from measurements (three are those of functionals that match molecular beams, one of them RPBE), the mean absolute error was 0.41 eV (46% of the mean size) in rev-vdW-DF2, 0.50 (55%) in r²SCAN+rVV10, 0.35 (39%) in optB88-vdW and 0.16 (18%) in RPBE. On average rev-vdW-DF2 put the 7 from the gas 0.56 eV (77%) too low, the 5 splittings on the surface 0.29 eV (31%) too low and the 3 recombinations 0.28 eV (22%) too high. In rev-vdW-DF2, 29 differences between them of over 0.2 eV (0.87 on average) were 58% off, and 86% had the right sign. So rev-vdW-DF2 missed our pass mark (0.2 eV and 25%, with differences under 50% off and 85% right in sign). RPBE met it. Trends between faces are barely tested. No measured case had a halogen, a precursor or a large ligand, or was on Mo or a silicide.", "In all 26 whole reactions that were checked against tabulated enthalpies (of metal halides, carbonyls and RuO₄), all four methods put the way from the gaseous precursor to the film too far uphill, by a mean 1.6 to 1.9 eV a molecule (47% to 57% of the mean size). Their spread doesn't show this error, and how it's shared among the steps is unknown.", "That check is of clean faces. Among spectators only two values were checked, water's binding among O on Ru and CO's barrier to burning among O on Rh (with 0.44 of a layer, against the measured 0.5), and the mean absolute error was 0.18 eV (20% of the mean size) in rev-vdW-DF2, 0.33 (37%) in r²SCAN+rVV10, 0.18 (21%) in optB88-vdW and 0.27 (30%) in RPBE. These are too few for a pass.", "A lower arrangement may exist. A fragment that is no step's reactant has seldom had such a start.", "Of 161 random states and tops on covered faces, a search twice as long from another seed found one lower by over 0.1 eV for 29 (18%), by 1.12 eV at most, and only a higher one for 25. It found one for 1 of the 2 that had none.", "In 14 random cases with no spin in the narrower cells, VASP's r²SCAN+rVV10 gave the saddles' heights over their two ends within 0.008 eV of this program's on average (1.0% of their mean size), and 0.04 eV at worst."], "outcome": "The top is a saddle that was converged on DFT's forces, with a negative curvature along its mode. DFT relaxations from its two sides gave the structures before and after it. Those could stop at 0.05 eV/Å, so either may be a shelf and no true minimum.", "top_above_the_reactants_eV": {"covered": {"rev-vdW-DF2": 1.07, "r²SCAN+rVV10": 1.41, "optB88-vdW": 1.17, "RPBE": 1.0, "range": "0.41 eV, 35% of their mean size (0.34 eV without RPBE)"}, "clean": {"rev-vdW-DF2": 1.61, "r²SCAN+rVV10": 1.72, "optB88-vdW": 1.64, "RPBE": 1.79}}, "rise_of_the_top_from_the_clean_face_eV": {"rev-vdW-DF2": 2.65, "r²SCAN+rVV10": 2.82, "optB88-vdW": 2.47, "RPBE": 2.35, "range": "0.47 eV, 18% of their mean size (0.35 eV without RPBE)", "signs": "agree"}, "rates": {"about": "By transition-state theory, at kT/h over the highest in free energy of the top and the two sides, with no tunnelling, diffusion or count of equivalent paths. Where two fragments meet, a constant is per site, and is to be multiplied by both coverages. The adsorbate's atoms vibrate harmonically on a rigid slab, with imaginary modes and those under 50 cm⁻¹ raised to that, which understates the entropy of what is loosely bound. They leave out the layer's own vibrations and the entropy of its arrangements. The products apart have no energy here, so no rise to them is counted.", "°C": [200, 300, 400], "forward": {"rev-vdW-DF2_zero_point_change_to_the_top_eV": -0.14, "rev-vdW-DF2_prefactor_over_the_top_at_300_°C_per_s": "1.4e+13", "log10_rate_constant_per_s": {"rev-vdW-DF2": [3.1, 4.9, 6.2], "r²SCAN+rVV10": [-0.5, 2.0, 3.7], "optB88-vdW": [2.1, 4.1, 5.5], "RPBE": [3.8, 5.5, 6.7], "range": [4.3, 3.5, 3.0], "range_without_RPBE": [3.6, 2.9, 2.5]}}}, "in_rev-vdW-DF2": {"apart": {"Rh(EtCp)(chd)*": "Rh to 3 Rh; C to 1 Rh (×3); Rh to a spectator's O", "O*": "O to 3 Rh"}, "along_the_path": {"before": {"eV_against_the_top_on_the_structures_mesh": -0.6, "parting_C6–H7_Å": 1.1, "forming_H7–O32_Å": 2.01, "bonded": "Rh to 3 Rh; C to 1 Rh (×3); O to 2 Rh"}, "top": {"eV_against_the_top_on_the_structures_mesh": 0.0, "parting_C6–H7_Å": 1.34, "forming_H7–O32_Å": 1.21, "bonded": "Rh to 3 Rh; C to 1 Rh (×3); O to 2 Rh"}, "after": {"eV_against_the_top_on_the_structures_mesh": -0.43, "parting_C6–H7_Å": 2.65, "forming_H7–O32_Å": 0.98, "bonded": "Rh to 3 Rh; C to 1 Rh (×2); O to 2 Rh"}}, "at_the_top": {"bonds_to_the_slab_Å": {"Rh1–Rh(s)": [2.64, 2.67, 2.86], "C9–Rh(s)": [2.53], "C10–Rh(s)": [2.23], "C12–Rh(s)": [2.13], "O32–Rh(s)": [1.96, 2.02]}, "own_bonds_Å": {"C2–C6": 1.51, "C6–H7": 1.34, "C6–C9": 1.42, "C9–C10": 1.44, "C10–C12": 1.47, "Rh1–C14": 2.25, "C12–C14": 1.47, "Rh1–C16": 2.26, "C9–C16": 1.46, "C14–C16": 1.43, "Rh1–C18": 2.18, "Rh1–C20": 2.15, "C18–C20": 1.43, "Rh1–C22": 2.23, "C20–C22": 1.42, "C22–C24": 1.51, "C24–C27": 1.54, "Rh1–C30": 2.26, "C18–C30": 1.41, "C27–C30": 1.51, "H7–O32": 1.21}, "bader_charge_e": 0.06, "bader_charges_e": {"Rh1": 0.33, "C2": 0.03, "C6": -0.11, "C9": -0.04, "C10": -0.1, "C12": -0.08, "C14": -0.07, "C16": -0.09, "C18": -0.07, "C20": -0.07, "C22": -0.06, "C24": 0.05, "C27": 0.05, "C30": -0.07, "O32": -0.82}, "work_function_eV": {"the_layer_alone": 5.82, "with_it": 4.64}, "wavenumbers_cm-1": "1208i 51 65 70 80 92 111 116 124 140 172 179 190 217 238 241 268 277 317 342 355 400 427 442 457 530 537 560 572 604 642 659 760 768 808 810 814 818 835 842 855 883 894 898 913 932 968 979 981 993 998 1000 1028 1048 1051 1063 1115 1129 1145 1156 1180 1212 1224 1258 1271 1295 1297 1301 1326 1335 1353 1369 1398 1419 1421 1435 1438 1453 1464 1477 2912 2919 2927 2951 2957 2972 2977 3017 3019 3055 3061 3088 3099 3122 3133 3151", "to_the_nearest_spectators_Å": ["H19–O(l) 2.17", "H11–O(l) 2.24", "H21–O(l) 2.24"], "structure_Å": "Rh1 0.00 0.00 1.50; C2 3.64 -2.54 3.45; H3 2.67 -3.02 3.22; H4 4.40 -3.33 3.44; H5 3.58 -2.14 4.48; C6 3.97 -1.47 2.44; H7 4.16 -2.09 1.26; H8 5.01 -1.10 2.43; C9 3.01 -0.45 2.13; C10 3.28 0.65 1.25; H11 4.28 0.80 0.85; C12 2.40 1.78 1.60; H13 2.81 2.79 1.67; C14 1.50 1.25 2.63; H15 0.95 1.91 3.30; C16 1.80 -0.12 2.87; H17 1.50 -0.67 3.76; C18 -2.11 0.26 2.01; H19 -2.75 0.80 1.32; C20 -1.81 -1.13 1.83; H21 -2.24 -1.71 1.02; C22 -0.83 -1.67 2.72; H23 -0.43 -2.66 2.47; C24 -0.90 -1.28 4.17; H25 -1.76 -1.83 4.61; H26 -0.02 -1.64 4.72; C27 -1.08 0.24 4.35; H28 -0.19 0.69 4.80; H29 -1.90 0.46 5.05; C30 -1.39 0.92 3.04; H31 -1.42 2.01 3.04; O32 4.17 -2.83 0.31; Rh(s) -0.73 0.43 -1.03; Rh(s) 1.17 2.05 -0.11; Rh(s) 1.98 -0.46 -0.18; Rh(s) 4.48 -2.61 -1.67; Rh(s) 2.29 -3.06 -0.23; O(l) -4.03 2.11 0.15; O(l) 4.48 2.83 -0.09; O(l) -4.08 -2.97 1.15"}}, "notes": ["Some of the clean face's values are from a cell of another width."], "doubts": ["Some of these results are doubtful; see the notes after them."], "notes_on_the_results": {"doubts": ["Rh(EtCp)(chd)* has a ring that lies on the surface, and holds its Rh by only one carbon, so it's well on the way to splitting.", "Rh(EtCp)(chd)* on the clean face has a ring that lies on the slab, and holds its Rh by only one carbon, so it's well on the way to splitting."]}, "run_times": ["a search for a fragment's layers with the learned potential PET-MAD (160 atoms): 5,590 s on 16 vCPUs (Intel Xeon).", "anneals by molecular dynamics, and relaxations with a learned potential, and not DFT (134 atoms): 45 s on one shared H100.", "relaxations with a learned potential, and not DFT (134 atoms): 1 s on one shared H100.", "rev-vdW-DF2 relaxation of a slab in our DFT code, 5 runs (134 atoms): 206 to 1,100 s each on 16 vCPUs (AMD EPYC, Intel Xeon).", "rev-vdW-DF2 single point on a slab in our DFT code, with a search for lower electronic states, 4 runs (134 to 166 atoms): 84 to 638 s each on 16 vCPUs (AMD EPYC).", "a search for a fragment's poses with the learned potential PET-MAD (151 atoms): 2,870 s on 16 vCPUs (Intel Xeon).", "a search for a step's saddles with the learned potential PET-MAD, 3 runs (152 to 166 atoms): 1,145 to 5,282 s each on 16 vCPUs (AMD EPYC, Intel Xeon).", "a search for a fragment's poses among spectators with the learned potential PET-MAD (165 atoms): 2,346 s on 16 vCPUs (AMD EPYC).", "rev-vdW-DF2 search for a saddle and its ends in our DFT code, with the learned potential PET-MAD choosing the steps, 3 runs (166 atoms): 2,718 to 6,441 s each on 16 vCPUs (AMD EPYC, Intel Xeon).", "r²SCAN+rVV10 single point on a slab in our DFT code, with a search for lower electronic states, 2 runs (134 to 166 atoms): 705 to 945 s each on 16 vCPUs (Intel Xeon).", "optB88-vdW single point on a slab in our DFT code, with a search for lower electronic states, 2 runs (134 to 166 atoms): 98 to 130 s each on 16 vCPUs (AMD EPYC).", "RPBE single point on a slab in our DFT code, with a search for lower electronic states, 2 runs (134 to 166 atoms): 69 to 96 s each on 16 vCPUs (AMD EPYC).", "rev-vdW-DF2 force constants of an adsorbate by finite differences in our DFT code, 6 runs (166 atoms): 1,780 to 7,371 s each on 16 vCPUs (AMD EPYC, Intel Xeon)."]}